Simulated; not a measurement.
{"series": "On amorphous HfO₂ with 6.7 F per nm², one Hf atom takes one NMe₂ after another", "what_changes": "their number", "about": "These values are gathered from the members' own records, and the series may have further members that aren't given here. A pair of members is compared in the methods that have both. The methods disagree on it if two put it in opposite orders, each by more than any stated margin, and it's otherwise too close to tell if one is within that margin. Signs are counted likewise. A percentage is null where the mean size is within the margin. Agreement between methods doesn't show that they're right.", "quantities": [{"quantity": "the energy to take up the last ligand from its acid, in eV", "methods_and_checks": ["A model of a step in thermal atomic layer etching. Materials and reagents are varied systematically, so this pair needn't be a known or workable etch. Each value is the energy of its equation's right side less the left, so a large positive one is a very unfavourable step. What isn't in square brackets is a gas. Each gas is the one written molecule, though some would condense or form dimers, as those of Al and Ga do strongly. Plane-wave PAW DFT, with no zero-point terms. Learned potentials proposed the structures, r²SCAN+rVV10 converged them, and any other method is a single point on those. RPBE has no dispersion term, so can put a state that dispersion binds, as it does a large adsorbed molecule, far too high. This sort missed our check against the temperatures at which chlorosilanes and TiCl₄ begin to etch fluoride powders, which tests only an order. Over 17 cases, the energy of an atom's whole removal from one flat face in r²SCAN+rVV10 put 28 of 38 like pairs (74%) in the measured order, where the mark was 75% and chance gives 50%. Those cases rest on seven slabs, and no other ligand or sort of surface was tested. With two or more ligands on the atom, one search alone can miss a far lower form. "], "members": [{"member": "1", "note": "[surface] + HNMe₂ → [Hf with 1 NMe₂] + HF. It starts from a rebuilt surface, 0.21 eV below the prepared one in r²SCAN+rVV10, in which the Hf atom has 5 F and 1 O as neighbours. An O and an F beside that atom have traded sites. NMe₂ is dimethylamide. The whole face can rebuild to a lower form. Its own record lists a doubt.", "r²SCAN+rVV10": 0.65, "HSE06-D3(BJ)": 0.52, "rev-vdW-DF2": 0.62, "RPBE": 1.2, "ωB97M-V": 0.58}, {"member": "2", "note": "[Hf with 1 NMe₂] + HNMe₂ → [Hf with 2 NMe₂] + HF. It starts from a rebuilt surface, 0.21 eV below the prepared one in r²SCAN+rVV10, in which the Hf atom has 5 F and 1 O as neighbours. An O and an F beside that atom have traded sites. NMe₂ is dimethylamide. The whole face can rebuild to a lower form. Its own record lists a doubt.", "r²SCAN+rVV10": 0.92, "HSE06-D3(BJ)": 0.82, "rev-vdW-DF2": 0.91, "RPBE": 1.52, "ωB97M-V": 0.85}, {"member": "3", "note": "[Hf with 2 NMe₂] + HNMe₂ → [Hf with 3 NMe₂] + HF. It starts from a rebuilt surface, 0.21 eV below the prepared one in r²SCAN+rVV10, in which the Hf atom has 5 F and 1 O as neighbours. An O and an F beside that atom have traded sites. NMe₂ is dimethylamide. The whole face can rebuild to a lower form. Its own record lists a doubt.", "r²SCAN+rVV10": 1.48, "HSE06-D3(BJ)": 1.35, "rev-vdW-DF2": 1.38, "RPBE": 1.79, "ωB97M-V": 1.41}, {"member": "4", "note": "[Hf with 3 NMe₂] + HNMe₂ → [Hf with 4 NMe₂] + HF. It starts from a rebuilt surface, 0.21 eV below the prepared one in r²SCAN+rVV10, in which the Hf atom has 5 F and 1 O as neighbours. An O and an F beside that atom have traded sites. With 4 NMe₂, 1 of the surface's own O has changed site. That state's energy includes this, on which the methods can differ much. NMe₂ is dimethylamide. By a learned potential, the surface with 4 NMe₂ on its Hf atom and 4 F fewer is metastable by about 0.8 eV. The whole face can rebuild to a lower form. Its own record lists a doubt.", "r²SCAN+rVV10": 2.49, "HSE06-D3(BJ)": 2.32, "rev-vdW-DF2": 2.21, "RPBE": 2.35, "ωB97M-V": 2.47}], "agreement": {"margin": 0.03, "all methods but RPBE": {"on_each_member's_sign": {"agree": 4, "disagree": 0}, "on_each_pair's_order": {"agree": 6, "disagree": 0}}, "all methods": {"on_each_member's_sign": {"agree": 4, "disagree": 0}, "on_each_pair's_order": {"agree": 6, "disagree": 0}}, "HSE06-D3(BJ) against r²SCAN+rVV10": {"on_each_member's_sign": {"agree": 4, "disagree": 0}, "on_each_pair's_order": {"agree": 6, "disagree": 0}, "mean_difference": -0.133, "mean_absolute_difference_as_percent_of_the_mean_size": 9.6, "mean_absolute_difference_in_changes_between_members_as_percent_of_their_mean_size": 3.5}, "rev-vdW-DF2 against r²SCAN+rVV10": {"on_each_member's_sign": {"agree": 4, "disagree": 0}, "on_each_pair's_order": {"agree": 6, "disagree": 0}, "mean_difference": -0.105, "mean_absolute_difference_as_percent_of_the_mean_size": 7.6, "mean_absolute_difference_in_changes_between_members_as_percent_of_their_mean_size": 14.5}, "ωB97M-V against r²SCAN+rVV10": {"on_each_member's_sign": {"agree": 4, "disagree": 0}, "on_each_pair's_order": {"agree": 6, "disagree": 0}, "mean_difference": -0.0575, "mean_absolute_difference_as_percent_of_the_mean_size": 4.2, "mean_absolute_difference_in_changes_between_members_as_percent_of_their_mean_size": 2.5}, "RPBE against r²SCAN+rVV10": {"on_each_member's_sign": {"agree": 4, "disagree": 0}, "on_each_pair's_order": {"agree": 6, "disagree": 0}, "mean_difference": 0.33, "mean_absolute_difference_as_percent_of_the_mean_size": 28.9, "mean_absolute_difference_in_changes_between_members_as_percent_of_their_mean_size": 40.5}}}, {"quantity": "the energy for the atom to leave with its ligands, in eV", "methods_and_checks": ["A model of a step in thermal atomic layer etching. Materials and reagents are varied systematically, so this pair needn't be a known or workable etch. Each value is the energy of its equation's right side less the left, so a large positive one is a very unfavourable step. What isn't in square brackets is a gas. Each gas is the one written molecule, though some would condense or form dimers, as those of Al and Ga do strongly. Plane-wave PAW DFT, with no zero-point terms. Learned potentials proposed the structures, r²SCAN+rVV10 converged them, and any other method is a single point on those. RPBE has no dispersion term, so can put a state that dispersion binds, as it does a large adsorbed molecule, far too high. This sort missed our check against the temperatures at which chlorosilanes and TiCl₄ begin to etch fluoride powders, which tests only an order. Over 17 cases, the energy of an atom's whole removal from one flat face in r²SCAN+rVV10 put 28 of 38 like pairs (74%) in the measured order, where the mark was 75% and chance gives 50%. Those cases rest on seven slabs, and no other ligand or sort of surface was tested. With two or more ligands on the atom, one search alone can miss a far lower form. "], "members": [{"member": "1", "note": "[Hf with 1 NMe₂] → [vacancy] + HfF₃(NMe₂). It starts from a rebuilt surface, 0.21 eV below the prepared one in r²SCAN+rVV10, in which the Hf atom has 5 F and 1 O as neighbours. An O and an F beside that atom have traded sites. Around the vacancy, 1 of the surface's own O has changed site. That state's energy includes this, on which the methods can differ much. The whole face can rebuild to a lower form. Its own record lists a doubt.", "r²SCAN+rVV10": 4.98, "HSE06-D3(BJ)": 4.79, "rev-vdW-DF2": 4.06, "RPBE": 1.94, "ωB97M-V": 5.18}, {"member": "2", "note": "[Hf with 2 NMe₂] → [vacancy] + HfF₂(NMe₂)₂. It starts from a rebuilt surface, 0.21 eV below the prepared one in r²SCAN+rVV10, in which the Hf atom has 5 F and 1 O as neighbours. An O and an F beside that atom have traded sites. Around the vacancy, 1 of the surface's own O has changed site. That state's energy includes this, on which the methods can differ much. The whole face can rebuild to a lower form. Its own record lists a doubt.", "r²SCAN+rVV10": 5.22, "HSE06-D3(BJ)": 5.06, "rev-vdW-DF2": 4.26, "RPBE": 1.68, "ωB97M-V": 5.48}, {"member": "3", "note": "[Hf with 3 NMe₂] → [vacancy] + HfF(NMe₂)₃. It starts from a rebuilt surface, 0.21 eV below the prepared one in r²SCAN+rVV10, in which the Hf atom has 5 F and 1 O as neighbours. An O and an F beside that atom have traded sites. Around the vacancy, 1 of the surface's own O has changed site. That state's energy includes this, on which the methods can differ much. The whole face can rebuild to a lower form. Its own record lists a doubt.", "r²SCAN+rVV10": 4.93, "HSE06-D3(BJ)": 4.84, "rev-vdW-DF2": 4.03, "RPBE": 1.22, "ωB97M-V": 5.25}, {"member": "4", "note": "[Hf with 4 NMe₂] → [vacancy] + Hf(NMe₂)₄. It starts from a rebuilt surface, 0.21 eV below the prepared one in r²SCAN+rVV10, in which the Hf atom has 5 F and 1 O as neighbours. An O and an F beside that atom have traded sites. With 4 NMe₂, 1 of the surface's own O has changed site. That state's energy includes this, on which the methods can differ much. Around the vacancy, 1 of the surface's own O has changed site. That state's energy includes this, on which the methods can differ much. By a learned potential, the surface with 4 NMe₂ on its Hf atom and 4 F fewer is metastable by about 0.8 eV. The whole face can rebuild to a lower form. Its own record lists a doubt.", "r²SCAN+rVV10": 3.78, "HSE06-D3(BJ)": 3.76, "rev-vdW-DF2": 3.07, "RPBE": 0.32, "ωB97M-V": 4.07}], "agreement": {"margin": 0.03, "all methods but RPBE": {"on_each_member's_sign": {"agree": 4, "disagree": 0}, "on_each_pair's_order": {"agree": 5, "disagree": 1}}, "all methods": {"on_each_member's_sign": {"agree": 4, "disagree": 0}, "on_each_pair's_order": {"agree": 4, "disagree": 2}}, "HSE06-D3(BJ) against r²SCAN+rVV10": {"on_each_member's_sign": {"agree": 4, "disagree": 0}, "on_each_pair's_order": {"agree": 5, "disagree": 1}, "mean_difference": -0.115, "mean_absolute_difference_as_percent_of_the_mean_size": 2.4, "mean_absolute_difference_in_changes_between_members_as_percent_of_their_mean_size": 13.3}, "rev-vdW-DF2 against r²SCAN+rVV10": {"on_each_member's_sign": {"agree": 4, "disagree": 0}, "on_each_pair's_order": {"agree": 5, "disagree": 0, "too_close_to_tell": 1}, "mean_difference": -0.873, "mean_absolute_difference_as_percent_of_the_mean_size": 18.5, "mean_absolute_difference_in_changes_between_members_as_percent_of_their_mean_size": 17.6}, "ωB97M-V against r²SCAN+rVV10": {"on_each_member's_sign": {"agree": 4, "disagree": 0}, "on_each_pair's_order": {"agree": 5, "disagree": 1}, "mean_difference": 0.268, "mean_absolute_difference_as_percent_of_the_mean_size": 5.7, "mean_absolute_difference_in_changes_between_members_as_percent_of_their_mean_size": 8.9}, "RPBE against r²SCAN+rVV10": {"on_each_member's_sign": {"agree": 4, "disagree": 0}, "on_each_pair's_order": {"agree": 5, "disagree": 1}, "mean_difference": -3.44, "mean_absolute_difference_as_percent_of_the_mean_size": 72.7, "mean_absolute_difference_in_changes_between_members_as_percent_of_their_mean_size": 47.8}}}, {"quantity": "the energy of the whole removal from this site, in eV", "methods_and_checks": ["A model of a step in thermal atomic layer etching. Materials and reagents are varied systematically, so this pair needn't be a known or workable etch. Each value is the energy of its equation's right side less the left, so a large positive one is a very unfavourable step. What isn't in square brackets is a gas. Each gas is the one written molecule, though some would condense or form dimers, as those of Al and Ga do strongly. Plane-wave PAW DFT, with no zero-point terms. Learned potentials proposed the structures, r²SCAN+rVV10 converged them, and any other method is a single point on those. RPBE has no dispersion term, so can put a state that dispersion binds, as it does a large adsorbed molecule, far too high. This sort missed our check against the temperatures at which chlorosilanes and TiCl₄ begin to etch fluoride powders, which tests only an order. Over 17 cases, the energy of an atom's whole removal from one flat face in r²SCAN+rVV10 put 28 of 38 like pairs (74%) in the measured order, where the mark was 75% and chance gives 50%. Those cases rest on seven slabs, and no other ligand or sort of surface was tested. With two or more ligands on the atom, one search alone can miss a far lower form. "], "members": [{"member": "1", "note": "[surface] + HNMe₂ → [vacancy] + HfF₃(NMe₂) + HF. It starts from a rebuilt surface, 0.21 eV below the prepared one in r²SCAN+rVV10, in which the Hf atom has 5 F and 1 O as neighbours. An O and an F beside that atom have traded sites. Around the vacancy, 1 of the surface's own O has changed site. That state's energy includes this, on which the methods can differ much. The whole face can rebuild to a lower form. Its own record lists a doubt.", "r²SCAN+rVV10": 5.63, "HSE06-D3(BJ)": 5.31, "rev-vdW-DF2": 4.69, "RPBE": 3.14, "ωB97M-V": 5.76}, {"member": "2", "note": "[surface] + 2 HNMe₂ → [vacancy] + HfF₂(NMe₂)₂ + 2 HF. It starts from a rebuilt surface, 0.21 eV below the prepared one in r²SCAN+rVV10, in which the Hf atom has 5 F and 1 O as neighbours. An O and an F beside that atom have traded sites. Around the vacancy, 1 of the surface's own O has changed site. That state's energy includes this, on which the methods can differ much. The whole face can rebuild to a lower form. Its own record lists a doubt.", "r²SCAN+rVV10": 6.78, "HSE06-D3(BJ)": 6.4, "rev-vdW-DF2": 5.79, "RPBE": 4.4, "ωB97M-V": 6.91}, {"member": "3", "note": "[surface] + 3 HNMe₂ → [vacancy] + HfF(NMe₂)₃ + 3 HF. It starts from a rebuilt surface, 0.21 eV below the prepared one in r²SCAN+rVV10, in which the Hf atom has 5 F and 1 O as neighbours. An O and an F beside that atom have traded sites. Around the vacancy, 1 of the surface's own O has changed site. That state's energy includes this, on which the methods can differ much. The whole face can rebuild to a lower form. Its own record lists a doubt.", "r²SCAN+rVV10": 7.98, "HSE06-D3(BJ)": 7.54, "rev-vdW-DF2": 6.94, "RPBE": 5.73, "ωB97M-V": 8.09}, {"member": "4", "note": "[surface] + 4 HNMe₂ → [vacancy] + Hf(NMe₂)₄ + 4 HF. It starts from a rebuilt surface, 0.21 eV below the prepared one in r²SCAN+rVV10, in which the Hf atom has 5 F and 1 O as neighbours. An O and an F beside that atom have traded sites. Around the vacancy, 1 of the surface's own O has changed site. That state's energy includes this, on which the methods can differ much. The whole face can rebuild to a lower form. Its own record lists a doubt.", "r²SCAN+rVV10": 9.3, "HSE06-D3(BJ)": 8.77, "rev-vdW-DF2": 8.19, "RPBE": 7.18, "ωB97M-V": 9.38}], "agreement": {"margin": 0.03, "all methods but RPBE": {"on_each_member's_sign": {"agree": 4, "disagree": 0}, "on_each_pair's_order": {"agree": 6, "disagree": 0}}, "all methods": {"on_each_member's_sign": {"agree": 4, "disagree": 0}, "on_each_pair's_order": {"agree": 6, "disagree": 0}}, "HSE06-D3(BJ) against r²SCAN+rVV10": {"on_each_member's_sign": {"agree": 4, "disagree": 0}, "on_each_pair's_order": {"agree": 6, "disagree": 0}, "mean_difference": -0.418, "mean_absolute_difference_as_percent_of_the_mean_size": 5.6, "mean_absolute_difference_in_changes_between_members_as_percent_of_their_mean_size": 5.7}, "rev-vdW-DF2 against r²SCAN+rVV10": {"on_each_member's_sign": {"agree": 4, "disagree": 0}, "on_each_pair's_order": {"agree": 6, "disagree": 0}, "mean_difference": -1.02, "mean_absolute_difference_as_percent_of_the_mean_size": 13.7, "mean_absolute_difference_in_changes_between_members_as_percent_of_their_mean_size": 4.6}, "ωB97M-V against r²SCAN+rVV10": {"on_each_member's_sign": {"agree": 4, "disagree": 0}, "on_each_pair's_order": {"agree": 6, "disagree": 0}, "mean_difference": 0.112, "mean_absolute_difference_as_percent_of_the_mean_size": 1.5, "mean_absolute_difference_in_changes_between_members_as_percent_of_their_mean_size": 1.4}, "RPBE against r²SCAN+rVV10": {"on_each_member's_sign": {"agree": 4, "disagree": 0}, "on_each_pair's_order": {"agree": 6, "disagree": 0}, "mean_difference": -2.31, "mean_absolute_difference_as_percent_of_the_mean_size": 31.1, "mean_absolute_difference_in_changes_between_members_as_percent_of_their_mean_size": 10.2}}}, {"quantity": "the energy to take up the last ligand from another reagent, in eV", "methods_and_checks": ["A model of a step in thermal atomic layer etching. Materials and reagents are varied systematically, so this pair needn't be a known or workable etch. Each value is the energy of its equation's right side less the left, so a large positive one is a very unfavourable step. What isn't in square brackets is a gas. Each gas is the one written molecule, though some would condense or form dimers, as those of Al and Ga do strongly. Plane-wave PAW DFT, with no zero-point terms. Learned potentials proposed the structures, r²SCAN+rVV10 converged them, and any other method is a single point on those. RPBE has no dispersion term, so can put a state that dispersion binds, as it does a large adsorbed molecule, far too high. This sort missed our check against the temperatures at which chlorosilanes and TiCl₄ begin to etch fluoride powders, which tests only an order. Over 17 cases, the energy of an atom's whole removal from one flat face in r²SCAN+rVV10 put 28 of 38 like pairs (74%) in the measured order, where the mark was 75% and chance gives 50%. Those cases rest on seven slabs, and no other ligand or sort of surface was tested. With two or more ligands on the atom, one search alone can miss a far lower form. "], "members": [{"member": "1", "note": "[surface] + Ga(NMe₂)₃ → [Hf with 1 NMe₂] + GaF(NMe₂)₂. It starts from a rebuilt surface, 0.21 eV below the prepared one in r²SCAN+rVV10, in which the Hf atom has 5 F and 1 O as neighbours. An O and an F beside that atom have traded sites. The whole face can rebuild to a lower form. Its own record lists a doubt.", "r²SCAN+rVV10": -0.09, "HSE06-D3(BJ)": -0.16, "rev-vdW-DF2": -0.07, "RPBE": 0.29, "ωB97M-V": -0.12}, {"member": "2", "note": "[Hf with 1 NMe₂] + Ga(NMe₂)₃ → [Hf with 2 NMe₂] + GaF(NMe₂)₂. It starts from a rebuilt surface, 0.21 eV below the prepared one in r²SCAN+rVV10, in which the Hf atom has 5 F and 1 O as neighbours. An O and an F beside that atom have traded sites. The whole face can rebuild to a lower form. Its own record lists a doubt.", "r²SCAN+rVV10": 0.18, "HSE06-D3(BJ)": 0.14, "rev-vdW-DF2": 0.21, "RPBE": 0.61, "ωB97M-V": 0.15}, {"member": "3", "note": "[Hf with 2 NMe₂] + Ga(NMe₂)₃ → [Hf with 3 NMe₂] + GaF(NMe₂)₂. It starts from a rebuilt surface, 0.21 eV below the prepared one in r²SCAN+rVV10, in which the Hf atom has 5 F and 1 O as neighbours. An O and an F beside that atom have traded sites. The whole face can rebuild to a lower form. Its own record lists a doubt.", "r²SCAN+rVV10": 0.74, "HSE06-D3(BJ)": 0.67, "rev-vdW-DF2": 0.69, "RPBE": 0.88, "ωB97M-V": 0.71}, {"member": "4", "note": "[Hf with 3 NMe₂] + Ga(NMe₂)₃ → [Hf with 4 NMe₂] + GaF(NMe₂)₂. It starts from a rebuilt surface, 0.21 eV below the prepared one in r²SCAN+rVV10, in which the Hf atom has 5 F and 1 O as neighbours. An O and an F beside that atom have traded sites. With 4 NMe₂, 1 of the surface's own O has changed site. That state's energy includes this, on which the methods can differ much. By a learned potential, the surface with 4 NMe₂ on its Hf atom and 4 F fewer is metastable by about 0.8 eV. The whole face can rebuild to a lower form. Its own record lists a doubt.", "r²SCAN+rVV10": 1.75, "HSE06-D3(BJ)": 1.63, "rev-vdW-DF2": 1.52, "RPBE": 1.44, "ωB97M-V": 1.77}], "agreement": {"margin": 0.03, "all methods but RPBE": {"on_each_member's_sign": {"agree": 4, "disagree": 0}, "on_each_pair's_order": {"agree": 6, "disagree": 0}}, "all methods": {"on_each_member's_sign": {"agree": 3, "disagree": 1}, "on_each_pair's_order": {"agree": 6, "disagree": 0}}, "HSE06-D3(BJ) against r²SCAN+rVV10": {"on_each_member's_sign": {"agree": 4, "disagree": 0}, "on_each_pair's_order": {"agree": 6, "disagree": 0}, "mean_difference": -0.075, "mean_absolute_difference_as_percent_of_the_mean_size": 10.9, "mean_absolute_difference_in_changes_between_members_as_percent_of_their_mean_size": 3.9}, "rev-vdW-DF2 against r²SCAN+rVV10": {"on_each_member's_sign": {"agree": 4, "disagree": 0}, "on_each_pair's_order": {"agree": 6, "disagree": 0}, "mean_difference": -0.0575, "mean_absolute_difference_as_percent_of_the_mean_size": 12.0, "mean_absolute_difference_in_changes_between_members_as_percent_of_their_mean_size": 14.0}, "ωB97M-V against r²SCAN+rVV10": {"on_each_member's_sign": {"agree": 4, "disagree": 0}, "on_each_pair's_order": {"agree": 6, "disagree": 0}, "mean_difference": -0.0175, "mean_absolute_difference_as_percent_of_the_mean_size": 4.0, "mean_absolute_difference_in_changes_between_members_as_percent_of_their_mean_size": 2.5}, "RPBE against r²SCAN+rVV10": {"on_each_member's_sign": {"agree": 3, "disagree": 1}, "on_each_pair's_order": {"agree": 6, "disagree": 0}, "mean_difference": 0.16, "mean_absolute_difference_as_percent_of_the_mean_size": 45.7, "mean_absolute_difference_in_changes_between_members_as_percent_of_their_mean_size": 40.5}}}, {"quantity": "the energy of the whole removal from this site by that reagent, in eV", "methods_and_checks": ["A model of a step in thermal atomic layer etching. Materials and reagents are varied systematically, so this pair needn't be a known or workable etch. Each value is the energy of its equation's right side less the left, so a large positive one is a very unfavourable step. What isn't in square brackets is a gas. Each gas is the one written molecule, though some would condense or form dimers, as those of Al and Ga do strongly. Plane-wave PAW DFT, with no zero-point terms. Learned potentials proposed the structures, r²SCAN+rVV10 converged them, and any other method is a single point on those. RPBE has no dispersion term, so can put a state that dispersion binds, as it does a large adsorbed molecule, far too high. This sort missed our check against the temperatures at which chlorosilanes and TiCl₄ begin to etch fluoride powders, which tests only an order. Over 17 cases, the energy of an atom's whole removal from one flat face in r²SCAN+rVV10 put 28 of 38 like pairs (74%) in the measured order, where the mark was 75% and chance gives 50%. Those cases rest on seven slabs, and no other ligand or sort of surface was tested. With two or more ligands on the atom, one search alone can miss a far lower form. "], "members": [{"member": "1", "note": "[surface] + Ga(NMe₂)₃ → [vacancy] + HfF₃(NMe₂) + GaF(NMe₂)₂. It starts from a rebuilt surface, 0.21 eV below the prepared one in r²SCAN+rVV10, in which the Hf atom has 5 F and 1 O as neighbours. An O and an F beside that atom have traded sites. Around the vacancy, 1 of the surface's own O has changed site. That state's energy includes this, on which the methods can differ much. The whole face can rebuild to a lower form. Its own record lists a doubt.", "r²SCAN+rVV10": 4.89, "HSE06-D3(BJ)": 4.62, "rev-vdW-DF2": 3.99, "RPBE": 2.23, "ωB97M-V": 5.06}, {"member": "2", "note": "[surface] + 2 Ga(NMe₂)₃ → [vacancy] + HfF₂(NMe₂)₂ + 2 GaF(NMe₂)₂. It starts from a rebuilt surface, 0.21 eV below the prepared one in r²SCAN+rVV10, in which the Hf atom has 5 F and 1 O as neighbours. An O and an F beside that atom have traded sites. Around the vacancy, 1 of the surface's own O has changed site. That state's energy includes this, on which the methods can differ much. The whole face can rebuild to a lower form. Its own record lists a doubt.", "r²SCAN+rVV10": 5.31, "HSE06-D3(BJ)": 5.04, "rev-vdW-DF2": 4.41, "RPBE": 2.58, "ωB97M-V": 5.51}, {"member": "3", "note": "[surface] + 3 Ga(NMe₂)₃ → [vacancy] + HfF(NMe₂)₃ + 3 GaF(NMe₂)₂. It starts from a rebuilt surface, 0.21 eV below the prepared one in r²SCAN+rVV10, in which the Hf atom has 5 F and 1 O as neighbours. An O and an F beside that atom have traded sites. Around the vacancy, 1 of the surface's own O has changed site. That state's energy includes this, on which the methods can differ much. The whole face can rebuild to a lower form. Its own record lists a doubt.", "r²SCAN+rVV10": 5.77, "HSE06-D3(BJ)": 5.49, "rev-vdW-DF2": 4.86, "RPBE": 2.99, "ωB97M-V": 6.0}, {"member": "4", "note": "[surface] + 4 Ga(NMe₂)₃ → [vacancy] + Hf(NMe₂)₄ + 4 GaF(NMe₂)₂. It starts from a rebuilt surface, 0.21 eV below the prepared one in r²SCAN+rVV10, in which the Hf atom has 5 F and 1 O as neighbours. An O and an F beside that atom have traded sites. Around the vacancy, 1 of the surface's own O has changed site. That state's energy includes this, on which the methods can differ much. The whole face can rebuild to a lower form. Its own record lists a doubt.", "r²SCAN+rVV10": 6.36, "HSE06-D3(BJ)": 6.04, "rev-vdW-DF2": 5.42, "RPBE": 3.54, "ωB97M-V": 6.59}], "agreement": {"margin": 0.03, "all methods but RPBE": {"on_each_member's_sign": {"agree": 4, "disagree": 0}, "on_each_pair's_order": {"agree": 6, "disagree": 0}}, "all methods": {"on_each_member's_sign": {"agree": 4, "disagree": 0}, "on_each_pair's_order": {"agree": 6, "disagree": 0}}, "HSE06-D3(BJ) against r²SCAN+rVV10": {"on_each_member's_sign": {"agree": 4, "disagree": 0}, "on_each_pair's_order": {"agree": 6, "disagree": 0}, "mean_difference": -0.285, "mean_absolute_difference_as_percent_of_the_mean_size": 5.1, "mean_absolute_difference_in_changes_between_members_as_percent_of_their_mean_size": 3.3}, "rev-vdW-DF2 against r²SCAN+rVV10": {"on_each_member's_sign": {"agree": 4, "disagree": 0}, "on_each_pair's_order": {"agree": 6, "disagree": 0}, "mean_difference": -0.912, "mean_absolute_difference_as_percent_of_the_mean_size": 16.3, "mean_absolute_difference_in_changes_between_members_as_percent_of_their_mean_size": 2.7}, "ωB97M-V against r²SCAN+rVV10": {"on_each_member's_sign": {"agree": 4, "disagree": 0}, "on_each_pair's_order": {"agree": 6, "disagree": 0}, "mean_difference": 0.208, "mean_absolute_difference_as_percent_of_the_mean_size": 3.7, "mean_absolute_difference_in_changes_between_members_as_percent_of_their_mean_size": 4.3}, "RPBE against r²SCAN+rVV10": {"on_each_member's_sign": {"agree": 4, "disagree": 0}, "on_each_pair's_order": {"agree": 6, "disagree": 0}, "mean_difference": -2.75, "mean_absolute_difference_as_percent_of_the_mean_size": 49.2, "mean_absolute_difference_in_changes_between_members_as_percent_of_their_mean_size": 10.9}}}]}